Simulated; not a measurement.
{"formula": "HfZr5Co6", "space_group": "Immm", "property": "relaxed structure and formation energy", "method": {"name": "r²SCAN", "program": "dft", "known_error": "On magnetic metals in our tests, it missed measured formation enthalpies by 0.08 eV per atom and volumes by 2% on average. Its competing phases and elements may have used any of our builds. Put on one zero, their energies agreed within 0.13 meV per atom in nine of ten, but about one magnetic run in fifty ended in another state."}, "notes": ["A learned potential took the relaxation's first steps, and DFT finished it. No distortion of lower symmetry was looked for, except any that an order of spins or orbitals brings, so the crystal may be unstable against one.", "The values with spin–orbit coupling rest on a further run, with no atom moved and the spins started along c. All the others leave it out.", "The hull is built from a list of measured and predicted phases of these elements, in the same method. Most of those were relaxed by a learned potential and then loosely by DFT, which in a few left the potential's cell as it was.", "In our tests the cohesive energies of 22 transition metals missed by 0.4 eV per atom on average, and a compound carries its elements' errors in proportion.", "The states at the Fermi level are averaged over about 0.1 eV.", "A label such as Zr1 counts that element's sites, in the structure's order.", "The formation energy is relative to hcp Hf, ω-Zr (lower in r²SCAN than its usual form) and ferromagnetic fcc Co (lower in r²SCAN than its usual form).", "Our list of phases has no other structure of this formula, so none was compared.", "r²SCAN puts the magnetic metals Cr, Fe and Co too low in energy beside many of their compounds, so one that has been made can seem unstable, most of all where that element is among its competing phases. In our tests, the formation energies of CoSb, Co₂P, Zr₂Co, HfCo₂, FeGe, FeSi and Cr₃Si lay about 0.1 to 0.2 eV per atom above measured ones, but those of Pt's alloys with Cr or Fe (CrPt₃, FePt, FePt₃ and Fe₃Pt) lay about as far below.", "r²SCAN can give a metal moments that are too large, or that the real one lacks, and can choose the wrong order."], "structure": {"cell": {"a": 4.529, "b": 6.403, "c": 13.591}, "sites": [["Hf", "2a", 0, 0, 0], ["Zr", "2d", 0.5, 0, 0.5], ["Zr", "4i", 0, 0, 0.3331], ["Zr", "4j", 0.5, 0, 0.166], ["Co", "4h", 0, 0.2524, 0.5], ["Co", "8l", 0, 0.2487, 0.1657]], "relaxed_in": "r²SCAN", "before_relaxation": {"source": "a calculated one from the Alexandria database", "space_group": "Immm", "cell": {"a": 4.483, "b": 6.442, "c": 13.439}, "sites": [["Hf", "2a", 0, 0, 0], ["Zr", "2d", 0.5, 0, 0.5], ["Zr", "4i", 0, 0, 0.3338], ["Zr", "4j", 0.5, 0, 0.1667], ["Co", "4h", 0, 0.2558, 0.5], ["Co", "8l", 0, 0.247, 0.1649]]}}, "values": {"formation_energy_eV_per_atom": -0.332, "energy_above_hull_meV_per_atom": 1, "cohesive_energy_eV_per_atom": 5.6, "band_gap_eV": 0.0, "states_at_fermi_level_per_eV_per_atom": 0.5, "unenhanced_sommerfeld_coefficient_mJ_per_K2_per_mol_of_atoms": 1.18, "density_g_per_cm3": 8.33, "volume_Å3_per_atom": 16.42, "magnetic_order": "ferromagnetic", "kind_of_order_is_decided_in_this_method": true, "net_moment_μB_per_formula_unit": 5.86, "formation_energy_with_spin_orbit_eV_per_atom": -0.335, "band_gap_with_spin_orbit_eV": 0.0, "states_at_fermi_level_with_spin_orbit_per_eV_per_atom": 0.5, "dimensions_of_bonding": 3, "is_polar": false, "nearest_neighbours_Å": {"Hf–Co": 2.76, "Zr–Co": 2.76}, "neighbours": {"Hf": "8 Co at 2.76 Å and 6 Zr at 3.20 Å", "Zr1": "8 Co (4 at 2.77 and 4 at 2.78 Å), 2 Hf at 3.20 Å and 4 Zr at 3.20 Å", "Zr2": "8 Co at 2.78 Å and 6 Zr (4 at 3.20 and 2 at 3.21 Å)", "Zr3": "8 Co (2 at 2.76, 4 at 2.77 and 2 at 2.80 Å), 2 Hf at 3.20 Å and 4 Zr (2 at 3.20 and 2 at 3.21 Å)", "Co1": "6 Zr (2 at 2.76 and 4 at 2.78 Å), 2 Hf at 2.76 Å and 6 Co (1 at 3.17, 4 at 3.19 and 1 at 3.23 Å)", "Co2": "1 Hf at 2.76 Å, 7 Zr (3 at 2.77, 3 at 2.78 and 1 at 2.80 Å) and 6 Co (1 at 3.18, 2 at 3.19 and 3 at 3.22 Å)"}, "lowest_mixture_of_other_formulas": [{"formula": "ZrCo", "space_group": "Pm-3m", "share_of_atoms": 0.833, "formation_energy_eV_per_atom": -0.318, "structure_is_from": "the Materials Project"}, {"formula": "HfCo", "space_group": "Pm-3m", "share_of_atoms": 0.167, "formation_energy_eV_per_atom": -0.412, "structure_is_from": "the Materials Project"}], "energy_above_that_mixture_meV_per_atom": 1}, "run_times": {"relaxation_and_ground_state": ["The learned potential PET-OMat, first guess at the structure, which DFT may not use (12 atoms): 7 s on 4 vCPUs (AMD EPYC).", "r²SCAN single point, 2 runs (12 atoms): 22 s (48 k-points, spin-polarised) and 27 s (240 k-points, light settings) on 4 vCPUs (Intel Xeon).", "r²SCAN single point, 23 runs (spin-polarised): from 6 s (12 atoms, 240 k-points, light settings) to 3.0 min (24 atoms, 288 k-points) on 16 vCPUs, summing to 15 min.", "r²SCAN relaxation, 3 runs (spin-polarised, 5 steps): from 26 s (12 atoms, 192 k-points) to 86 s (24 atoms, 120 k-points) on 16 vCPUs, summing to 2.7 min.", "r²SCAN single point with band energies (12 atoms, 480 k-points, bands at 194 k-points, spin-polarised): 79 s on 16 vCPUs (Intel Xeon).", "r²SCAN single point with density of states (12 atoms, 135 k-points, 1,080-point k-mesh for the density of states, spin-polarised): 14 s on 16 vCPUs (AMD EPYC).", "r²SCAN+SOC single point with density of states (12 atoms, 135 k-points, 1,080-point k-mesh for the density of states): 2.0 min on 16 vCPUs (Intel Xeon).", "Together these used 5.7 vCPU-hours."]}}